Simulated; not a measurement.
{"formula": "AgGaGeSe4", "space_group": "I-4", "property": "Pockels effect", "method": {"name": "r²SCAN perturbation theory for χ⁽²⁾, the Raman tensors and the Born charges, and r²SCAN+rVV10 finite displacements for the vibrations at Γ, in a clamped cell at 0 K and at low optical frequency", "program": "The DFT code, with our own scripts for combining those by Veithen, Gonze and Ghosez's formula", "known_error": "In our tests on ten bulk crystals with gaps over 1.5 eV in r²SCAN, a main entry was typically 16% from the measured one and 0.6 to 1.3 times it, but three or four times off against films of AlN and GaN, and other entries were rougher."}, "notes": ["r is in Voigt's notation, with x, y and z along a, b and c. Symmetry gives the entries that aren't listed, and all change sign in the inverted crystal.", "Each largest value is over all polarisations of the light and directions of the field. The field's sense, which isn't given, is the one that makes r positive, and its parts' signs follow that.", "A field E changes the refractive index n by −n³rE/2.", "The remaining notes are on the crystal's structure and ground state.", "r²SCAN+rVV10 puts Cu's and Ag's filled d levels too high, so such a compound's gap is typically 0.6 to 1.1 eV too narrow, and can close."], "caution": "The crystal's structure or ground state is in some doubt; see the notes after the results.", "values": {"largest_r_pm_per_V": 5.94, "largest_n3r_pm_per_V": 116, "largest_n3r_over_the_permittivity_along_the_field_pm_per_V": 11.8, "of_the_largest_r": {"light_polarised": "at θ = 49° from z and φ = −44° from x", "field": "at θ = 69° from z and φ = −40° from x", "electrons_part_pm_per_V": 4.15, "ions_part_pm_per_V": 1.79, "clamped_permittivity_along_the_field": 9.82, "vibrations_that_give_most": [{"frequency_cm-1": 48, "part_pm_per_V": 1.25, "kinetic_energy": "47% on Se and 45% on Ag"}, {"frequency_cm-1": 151, "part_pm_per_V": 0.29, "kinetic_energy": "61% on Se and 30% on Ag"}, {"frequency_cm-1": 101, "part_pm_per_V": 0.22, "kinetic_energy": "51% on Se, 28% on Ga and 15% on Ge"}]}, "r_pm_per_V": {"r41": 5.56, "r63": 3.79, "r51": -0.56, "r13": -0.13}, "electrons_parts_pm_per_V": {"r41": 3.64, "r63": 3.7, "r51": -0.5, "r13": -0.5}, "ions_parts_pm_per_V": {"r41": 1.92, "r63": 0.09, "r51": -0.06, "r13": 0.38}, "refractive_indices_for_light_polarised": {"across c": 2.684, "along c": 2.707}}, "structure": {"cell": {"a": 5.887, "c": 10.25}, "sites": [["Ag", "2a", 0, 0, 0], ["Ga", "2b", 0, 0, 0.5], ["Ge", "2c", 0, 0.5, 0.25], ["Se", "8g", 0.2343, 0.2349, 0.3615]], "relaxed_in": "r²SCAN+rVV10", "starting_structure": "a calculated one from the Alexandria database"}, "ground_state": {"method": "r²SCAN+rVV10", "program": "dft", "energy_above_hull_meV_per_atom": 8, "magnetic_order": "none"}, "notes_on_the_results": {"notes": ["The electrons' response keeps r²SCAN's own gap, which is about 1.7 eV on its k-mesh, though a mesh can miss the band edges. The cell is clamped, as above its acoustic resonances, so the part that a piezoelectric strain adds is left out.", "The product n³r is largest for about the same light and field as r.", "The ratio of n³r to the clamped permittivity along the field is largest for about the same light and field as r.", "The remaining notes are on the crystal's structure and ground state.", "The crystal lies 8 meV per atom above another structure of this formula, one from our own calculations in space group I-4 too but with its atoms arranged differently."]}, "run_times": {"this_property": ["r²SCAN DFPT Raman tensors and χ⁽²⁾ with their ground state (7 atoms, 4×4×4 k-mesh, 6×6×6 k-mesh for the density and further k-points of its own for the field's response): 4.2 min on 16 vCPUs (AMD EPYC).", "r²SCAN+rVV10 finite-difference Γ-point phonons with their ground state (7 atoms, 5×5×5 k-mesh): 54 s on 16 vCPUs (Intel Xeon).", "r²SCAN DFPT permittivity and Born charges with their ground state (7 atoms, 5×5×5 k-mesh, further k-points of its own for the field's response): 17 s on 16 vCPUs (AMD EPYC).", "Together these used 87 vCPU-minutes."]}}